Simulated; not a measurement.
{"formula": "SrRh2(P2O7)2", "space_group": "P-1", "property": "Seebeck coefficient against doping and temperature", "of": {"carriers": "holes"}, "method": {"name": "Boltzmann equation at a constant relaxation time, on r²SCAN's bands with spin–orbit coupling", "program": "The DFT code and BoltzTraP2 26.3.1", "known_error": "In our only tests with gaps over 1 eV in r²SCAN, on three oxides and TiCoSb, whose gaps reach 2.2 eV, it fell short of all 14 measured coefficients, typically by a third."}, "notes": ["BoltzTraP2 interpolated the bands from 365 k-points that symmetry leaves distinct, and misses further points near the edges by about 1 meV.", "Each mass is that of one parabolic band with as many holes and the same conductivity or Seebeck coefficient.", "The values without an axis are for grains of all orientations side by side. In so low a symmetry the axes are the conductivity's principal ones, which are found anew at each doping and temperature.", "While one sign of carrier conducts, the coefficient depends on how the relaxation time changes with energy, and not on its length. The second set of values has scattering in proportion to the density of states, which in doped crystals missed measurements by more, nearly always falling short, and sometimes had the wrong sign.", "The highest power factor is sought among the dopings of 10¹⁷ to 10²¹ per cm³ that give the coefficient the carriers' own sign, and leave the Fermi level within 0.5 eV of the gap.", "Doping only moves the Fermi level in the static crystal's bands, which is crude at 10²¹ per cm³. Phonon drag and polarons are left out, and whether the crystal can be so doped or so heated isn't calculated.", "The remaining notes are on the crystal's structure and ground state.", "In our tests on compounds of Rh, Ir, Pd, Pt or Au with oxygen or a halogen, the gap in r²SCAN was typically 30 to 50% narrower than HSE06's, which may itself be too wide."], "caution": "Some of these results are doubtful; see the notes after them.", "structure": {"cell": {"a": 4.785, "b": 7.136, "c": 7.758, "alpha": 91.18, "beta": 91.66, "gamma": 107.78}, "sites": [["Sr", "1a", 0, 0, 0], ["Rh", "1b", 0, 0, 0.5], ["Rh", "1e", 0.5, 0.5, 0], ["P", "2i", 0.0507, 0.6309, 0.7617], ["P", "2i", 0.3784, 0.7593, 0.3073], ["O", "2i", 0.0892, 0.3522, 0.0646], ["O", "2i", 0.1043, 0.8272, 0.677], ["O", "2i", 0.1759, 0.8901, 0.2968], ["O", "2i", 0.1789, 0.5404, 0.3488], ["O", "2i", 0.3377, 0.5852, 0.7839], ["O", "2i", 0.3969, 0.1974, 0.5471], ["O", "2i", 0.4986, 0.758, 0.124]], "relaxed_in": "r²SCAN", "starting_structure": "a guess, made by putting other elements into another crystal's structure, and relaxing or resizing it with learned potentials"}, "values": {"net_doping_per_cm3": [1e+18, 1e+19, 1e+20, 1e+21], "seebeck_coefficient_microvolt_per_K": {"300 K": [686, 488, 290, 95], "600 K": [744, 546, 348, 151], "900 K": [781, 583, 384, 187]}, "seebeck_coefficient_with_scattering_by_density_of_states_microvolt_per_K": {"300 K": [649, 451, 256, 65], "600 K": [712, 513, 315, 116], "900 K": [750, 552, 354, 155]}, "seebeck_coefficient_by_axis_microvolt_per_K": {"best conducting": {"300 K": [678, 479, 281, 82], "600 K": [726, 527, 328, 127], "900 K": [759, 560, 362, 163]}, "second": {"300 K": [702, 504, 305, 111], "600 K": [763, 564, 366, 170], "900 K": [797, 598, 400, 201]}, "third": {"300 K": [690, 492, 298, 151], "600 K": [820, 622, 425, 238], "900 K": [847, 652, 453, 254]}}, "conductivity_over_relaxation_time_1e18_per_ohm_m_s": {"300 K": [0.0078, 0.078, 0.77, 6.4], "600 K": [0.0051, 0.051, 0.5, 4.3], "900 K": [0.0035, 0.035, 0.34, 3.0]}, "conductivity_over_relaxation_time_by_axis_1e18_per_ohm_m_s": {"best conducting": {"300 K": [0.015, 0.15, 1.5, 12], "600 K": [0.0088, 0.088, 0.86, 6.9], "900 K": [0.0054, 0.054, 0.53, 4.4]}, "second": {"300 K": [0.0076, 0.076, 0.76, 7.0], "600 K": [0.0058, 0.057, 0.57, 5.1], "900 K": [0.0042, 0.042, 0.42, 3.8]}, "third": {"300 K": [0.00087, 0.0086, 0.084, 0.71], "600 K": [0.00083, 0.0083, 0.083, 0.83], "900 K": [0.0008, 0.0079, 0.079, 0.79]}}, "undoped_seebeck_coefficient_microvolt_per_K": {"900 K": -651}, "undoped_seebeck_coefficient_with_scattering_by_density_of_states_microvolt_per_K": {"900 K": -796}, "undoped_seebeck_coefficient_by_axis_microvolt_per_K": {"best conducting": {"900 K": -999}, "second": {"900 K": -167}, "third": {"900 K": 560}}, "undoped_conductivity_over_relaxation_time_1e18_per_ohm_m_s": {"900 K": 0.00014}, "undoped_conductivity_over_relaxation_time_by_axis_1e18_per_ohm_m_s": {"best conducting": {"900 K": 0.00028}, "second": {"900 K": 0.00011}, "third": {"900 K": 3.7e-05}}, "undoped_carriers_of_each_sign_per_cm3": {"900 K": 8900000000000000.0}, "fermi_level_below_the_valence_band_top_eV": {"300 K": [-0.15, -0.09, -0.03, 0.06], "600 K": [-0.36, -0.24, -0.12, 0.02], "900 K": [-0.58, -0.41, -0.23, -0.03]}, "conductivity_mass_in_electron_masses": {"300 K": [3.6, 3.6, 3.7, 4.4], "600 K": [5.5, 5.5, 5.6, 6.6], "900 K": [8.1, 8.1, 8.2, 9.4]}, "seebeck_mass_in_electron_masses": {"300 K": [4.4, 4.4, 4.4, 3.4], "600 K": [3.5, 3.5, 3.5, 3.1], "900 K": [3.1, 3.1, 3.1, 2.9]}, "highest_power_factor_over_relaxation_time_1e10_W_per_m_K2_s": {"300 K": 8.6, "600 K": 10, "900 K": 11}, "doping_at_that_power_factor_per_cm3": {"300 K": 4e+20, "600 K": 6e+20, "900 K": 9e+20}, "seebeck_coefficient_at_that_power_factor_microvolt_per_K": {"300 K": 182, "600 K": 190, "900 K": 197}, "gap_of_these_bands_eV": 1.83}, "ground_state": {"method": "r²SCAN", "program": "dft", "energy_above_hull_meV_per_atom": 0, "magnetic_order": "none"}, "notes_on_the_results": {"notes": ["The bands have a gap of 1.83 eV, against a gap of 1.83 eV without spin–orbit coupling.", "Within 0.3 eV of their top, the valence bands have maxima at the zone-boundary point k = (0.5, 0, −0.5) (one valley) and at a point near k = (0.36, −0.4, 0) (2 valleys, 0.17 eV lower). Here k is in the reciprocal axes of the conventional cell. Valleys with a barrier of under 15 meV between them count as one.", "The undoped values hang on the gap, and the coefficient above all on the assumption that electrons and holes have the same relaxation time. At 900 K they hold only for a perfect crystal, since a real one's defects can outnumber so few carriers. At 900 K the coefficient can be tens of μV/K off, since the sums count no state over 18 kT from the Fermi level. At 300 and 600 K the gap is too wide for the sums to give them."]}, "run_times": {"this_property": ["r²SCAN+SOC single point with band energies, 4 runs (21 atoms, 48 k-points): from 21 s (bands at 14 k-points) to 78 s (bands at 153 k-points) on 16 vCPUs (AMD EPYC), summing to 3.5 min.", "BoltzTraP2, band interpolation and Boltzmann transport (21 atoms, 10 bands, 365 irreducible k-points): 8 s on 4 vCPUs (AMD EPYC).", "BoltzTraP2, band interpolation and search for valleys (21 atoms, 10 bands, 365 irreducible k-points): 5 s on 4 vCPUs (AMD EPYC).", "Together these used 57 vCPU-minutes."]}}